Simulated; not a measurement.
{"formula": "Ca2YCu9", "space_group": "R-3m", "property": "Bader charges", "method": {"name": "r²SCAN, with Bader's analysis of the density", "program": "our DFT code", "known_error": "In our tests on over 100 crystals, our DFT code's and VASP's mean charges of an element differed by 0.01 e in the median, and by about 0.3 e at most, in perchlorates, where our DFT code's match a calculation with all the electrons."}, "notes": ["Sites are numbered by element in the order of the structure's list, and are given only where an element's atoms differ by 0.05 e or more.", "A Bader charge is not an oxidation state: in a salt it's usually smaller, and in an alloy it also counts how the atoms share the space.", "Our own script averages the atoms' charges, and gives any maximum of the density on a bond between two like atoms of a non-metal or metalloid to those atoms.", "Electrons between the atoms, as in an electride, count as an atom's unless the density has a maximum there."], "values": {"mean_charges_e": {"Ca": 1.29, "Y": 1.72, "Cu": -0.48}, "charges_of_unlike_sites_e": {"Cu1": -0.65, "Cu2": -0.38, "Cu3": -0.48}, "mean_basin_volumes_Å3": {"Ca": 13.3, "Y": 15.7, "Cu": 16.2}}, "structure": {"cell": {"a": 5.093, "c": 25.12}, "sites": [["Ca", "6c", 0, 0, 0.1419], ["Y", "3a", 0, 0, 0], ["Cu", "3b", 0, 0, 0.5], ["Cu", "6c", 0, 0, 0.3317], ["Cu", "18h", 0.1647, 0.8353, 0.4136]], "relaxed_in": "r²SCAN", "starting_structure": "a calculated one from the Alexandria database"}, "ground_state": {"method": "r²SCAN", "program": "our DFT code", "energy_above_hull_meV_per_atom": 19, "magnetic_order": "none"}, "run_times": {"this_property": ["Our DFT code, r²SCAN single point with Bader charges (12 atoms, 500 k-points): 63 s on 4 vCPUs (Intel Xeon)."]}}